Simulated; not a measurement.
{"formula": "LiAlSi2O6", "space_group": "C2/c", "property": "point defect", "of": {"defect": "Li vacancy"}, "method": {"name": "DD-RSH-CAM supercell at one k-point, with the atoms held where r²SCAN left them after a search in PBEsol (or, for a state with two separate holes, where PBEsol+U then moved them), and corrected for its size", "program": "VASP 6.6.1, with our DFT code for the band gap and the permittivities, and pydefect 0.10.1 for the correction", "known_error": "This sort of defect wasn't checked systematically, but donors' levels deeper than 0.1 eV were 0.4 eV from measured ones on average, and anion vacancies' 0.2 eV. No level for a second hole on a separate O was checked against measurement."}, "notes": ["Charges from +1 to −1 were calculated, in a supercell of 80 atoms whose images lie 9.5 Å apart. There, at one mean-value k-point, away from Γ, VASP relaxed eight defect structures with PBEsol, and then, with r²SCAN, the best at each charge that the defect held. A relaxation stops, often at its first step in the second functional, once it is predicted to gain under 4 meV more in the first or 8 meV in the second, and that gain is counted. One that runs out of steps may have up to 50 meV left. The size correction (after Kumagai and Oba) uses a static permittivity of 7.0 to 13.4 by axis.", "VASP then ran DD-RSH-CAM on four of the defect's structures and on the perfect cell, with the atoms held. Those are the states that were stable in r²SCAN or might become so, and the hybrid hasn't tested any other charge. The valence-band top is the perfect cell's highest level, moved by r²SCAN's step from its k-point to the true top, and the gap of 10.0 eV is DD-RSH-CAM's by our DFT code. DD-RSH-CAM's share of exact exchange falls from 100% at short range to 36% at long range, which is the inverse of the crystal's electronic permittivity, and is half way between at 0.3 Å.", "The remaining notes are on the crystal's structure and ground state.", "The gap in r²SCAN is typically 20 to 30% too narrow, by our tests."], "caution": "Some of these results are doubtful; see the notes after them.", "structure": {"cell": {"a": 9.495, "b": 8.388, "c": 5.221, "beta": 110.42}, "sites": [["Li", "4e", 0, 0.2284, 0.25], ["Al", "4e", 0, 0.5929, 0.25], ["Si", "8f", 0.2061, 0.0937, 0.7416], ["O", "8f", 0.1095, 0.4171, 0.1416], ["O", "8f", 0.1348, 0.2673, 0.6997], ["O", "8f", 0.1441, 0.0158, 0.4367]], "relaxed_in": "r²SCAN", "starting_structure": "a measured one from the Crystallography Open Database"}, "values": {"host_band_gap_eV": 9.97, "stable_charges": [1, 0, -1], "further_charges_may_be_stable": true, "transition_levels": [{"charges": "+1/0", "above_valence_band_eV": 2.21, "below_conduction_band_eV": 7.76}, {"charges": "0/-1", "above_valence_band_eV": 2.61, "below_conduction_band_eV": 7.36}]}, "ground_state": {"method": "r²SCAN", "program": "our DFT code", "energy_above_hull_meV_per_atom": 7, "magnetic_order": "none"}, "notes_on_the_results": {"notes": ["At a charge of +1, DD-RSH-CAM was also run on a state with two holes on separate O atoms and parallel spins, which PBEsol and r²SCAN seldom keep. For its structure, VASP relaxed the state at a charge of 0 in PBEsol with a Hubbard U of 7 eV on O's 2p shell. It then started a second hole on the nearby O at which an electron's energy is highest. The atoms' moves as that hole settled were added to the structure that the hybrid has at 0, and the atoms were held there. No energy here includes the U. With its holes 4.7 Å apart, and both 2.4 Å from the defect, it lies 1.28 eV below the search's own state at a charge of +1, and so is the one that counts. The search's state has no spin, and holds both holes in an O–O bond of 1.55 Å, a peroxide. The search may have missed a peroxide on another pair of O atoms that is lower than either state. That would put the second hole's level further above the valence-band top, and could leave the charge between the two levels unstable. The separate holes were calculated on no other pair of O atoms, nor with opposed spins, so a state with two holes may lie lower than any here. Nor was a third hole started on a further O, which might add a level.", "As the Fermi level rises through the gap, the defect's charge goes from +1 to 0, then −1. (+1/0) lies 2.21 eV above the valence-band top and 7.76 eV below the conduction-band bottom. (0/−1) lies 2.61 eV above the valence-band top and 7.36 eV below the conduction-band bottom.", "Counting from the valence-band top, the study from r²SCAN's energies, in HSE06's gap of 7.5 eV, has (0/−1) at 1.74 eV. That puts (0/−1) 5.81 eV below HSE06's conduction-band bottom. That study's energy at a charge of 0 isn't plain r²SCAN's, whose self-interaction tends to spread a carrier. The trapped hole's energy is taken from its orbital, as calculated in the same structure without that carrier.", "At a charge of −1, its 6 nearest O (at first 2.08 to 2.27 Å away) move about 0.1 Å outwards. At a charge of 0, with one unpaired electron and 86% of the atoms' spin on one O, its 6 nearest O (at first 2.08 to 2.27 Å away) move about 0.05 Å outwards. At a charge of +1, with two unpaired electrons and 87% of the atoms' spin on two O, its 6 nearest O (at first 2.08 to 2.27 Å away) move about 0.05 Å outwards.", "At a charge of +1, DD-RSH-CAM leaves a force of 1.1 eV/Å, net of any in the perfect cell, on an atom, so that state might gain up to some tenths of an eV by relaxing. With self-interaction taken out, the study in r²SCAN traps a hole 1.74 eV from the valence-band top, at a charge of 0. Methods can differ by half an eV or more on such a carrier, even on one structure.", "Except in the state with two separate holes, each charge's spin was chosen at a k-point that splits degenerate levels, and in PBEsol unless another came close there, so a higher one may be the true one.", "In the study in r²SCAN, the defect traps its first hole 0.72 eV more deeply than the perfect crystal does, and in the hybrid it binds its second 0.40 eV less deeply than its first. So the last hole at a charge of +1 may be bound hardly more deeply, if at all, than one that traps itself in the perfect crystal: it may belong or pass to the host, and that charge may not be stable. In our tests on nine oxides of Zn, Cd or main-group metals, DD-RSH-CAM's gap was always wider than the measured one, by 0.7 eV on average. So this gap may be too wide, and levels may lie nearer one edge or both than is given."]}, "run_times": {"this_property": ["Our DFT code, r²SCAN DFPT permittivity and Born charges with their ground state (20 atoms, 48 k-points, further k-points of its own for the field's response): 3 s on one H100 GPU.", "Our DFT code, RPA@r²SCAN dielectric matrix at one q-point with its ground state (20 atoms, 3 k-points, 813 empty bands, 150 eV screening cutoff): 11 s on 16 vCPUs (AMD EPYC).", "Our DFT code, DD-RSH-CAM single point (20 atoms, 30 k-points): 30 s on 16 vCPUs (AMD EPYC).", "Our DFT code, DD-RSH-CAM's screened stand-in single point with band energies (20 atoms, 30 k-points, bands at 1 k-point): 39 s on 16 vCPUs (AMD EPYC).", "Our DFT code, r²SCAN single point (20 atoms, 48 k-points): 7 s on 4 vCPUs (AMD EPYC).", "Our DFT code, HSE06 single point with band energies (20 atoms, 30 k-points, bands at 1 k-point): 32 s on 16 vCPUs (AMD EPYC).", "Our DFT code, r²SCAN single point with band energies (20 atoms, 96 k-points, bands at 4 k-points): 13 s on 4 vCPUs (AMD EPYC).", "Our DFT code, r²SCAN DFPT Γ-point phonons, permittivity and Born charges with their ground state (20 atoms, 48 k-points, further k-points of its own for the field's response): 26 s on 16 vCPUs (AMD EPYC).", "pydefect, finite-size charge corrections, 17 runs: 2 to 3 s each on 4 vCPUs (AMD EPYC), summing to 42 s.", "Its runs, timed or not, include those on the perfect crystal, and the semilocal search for the defect's structures."]}}